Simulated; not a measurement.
{"subject": "Diffusion of one Pd adatom at an A step (with a square microfacet) of Co(0001)", "series": ["Adatoms at an A step (with a square microfacet) of Co(0001), in which the adatom changes", "Pd adatoms at an A step (with a square microfacet) of metals' close-packed faces, in which the substrate's metal changes"], "substrate": "The cell has Co₁₀₈ and one adatom, in 7.55 × 17.90 Å at 90°, and is 24.5 Å high. It was cut from the hcp crystal (a = 2.516 Å in RPBE, and r²SCAN+rVV10's c/a of 1.626), with close-packed rows along x, and its lowest 54 atoms are held. The slab is the vicinal (1 0 -1 8) face, whose straight steps have no kinks and lie only four or five rows apart. In RPBE the slab's moments of over 0.3 μB are all parallel. The clean slab was relaxed in each semilocal method, also from one random shake, which found nothing lower by over 0.02 eV. No other reconstruction was tried, whatever the real face does.", "method": {"RPBE": "Plane-wave PAW in the DFT code, with a cutoff of 420 eV (the middle of a smooth one), 4 × 2 k-points shifted off Γ, Gaussian smearing of 0.15 eV extrapolated to zero, and a dipole correction. Spin is collinear, with a free moment. Each site and saddle is converged to 0.03 eV/Å on DFT's own forces, and each saddle's DFT curvature along its path is negative or nearly zero, unless a doubt says otherwise. Forces had an SCF tolerance of 1e-6 eV an atom, which is looser than the default. Each energy had the default, and the program's search for lower electronic states. In a magnetic slab that search keeps the order of the slab's moments.", "r²SCAN+rVV10": "Converged in the same way at its own lattice constant (-2.1%), with a cutoff of 510 eV. It had a search of its own, from RPBE's paths.", "search": "The learned potential PET-OMat-S v1.0.0 and then PET-MAD-S v1.6.0, corrected to this case's 39 RPBE points, proposed the structures. From 16 unlike places it found 5 sites and traced 4 paths between sites, and 2 exchanges with one surface atom, of which DFT followed the lowest if it came within about 0.6 eV of the hops. Every energy here is DFT's, but which sites a saddle joins, and the stability of each point in other directions, rest on that corrected potential.", "left_out": "The energies have no zero-point or thermal part, and no spin–orbit coupling. The cell is neutral, and the surface has no defects but those named."}, "known_errors": ["Against 5 measured barriers along steps, r²SCAN+rVV10's median error is 35% (0.27 eV), and against 10 measured Ehrlich–Schwoebel barriers it is 0.15 eV (120% of their mean size), with 0.68 eV the worst. PBEsol's are 39% and 136%, and RPBE's 30% and 98%. Always guessing the median measured value would err by 18% and 0.05 eV (44%), so both miss our marks. It was noticed afterwards that one measured descent probably counts from a trap at the step's brink. Counted so, r²SCAN+rVV10's median error falls to 0.10 eV (85%), which still misses. Real steps have kinks, at which descent can be easier. On flat faces, mostly of metals, r²SCAN+rVV10's barriers have a median error of 26% against 87 measurements, which misses our mark of 20%.", "Against 26 measured adsorption energies of metal atoms, nearly all on metals, r²SCAN+rVV10's median error is 26% (0.53 eV; always guessing the measured median gives 15%), and it binds too strongly in 21. That misses our mark of 10%.", "A harder search from other starts, begun on another potential, was made for 7 random cases of this sort (1 slower one had not ended, and may do worse). It changed none of 27 barriers by over 0.03 eV, and 1 more had a value in only one of the searches. Rearranged structures are only met by chance, and it met one over 0.1 eV below the usual search's lowest in none of those cases.", "In 4 random cases at steps, one more layer with a finer k-mesh and more vacuum changed barriers by a mean of 0.02 eV (4% of their mean size) and at most 0.05 eV, and adsorption energies by a mean of 0.01 eV (1% or less of their mean size) and at most 0.01 eV. It changed one case's Ehrlich–Schwoebel barriers by more, from +0.09 to -0.06 eV by a hop, and from -0.07 to -0.16 by exchange. Wider terraces weren't tried. "], "meanings": "An adsorption energy is from the clean slab and the free atom, and is negative where the atom binds. The terrace's hop runs along the step, between the first and second rows behind the edge's own. A barrier for descending counts from the lowest site at the brink, or from the terrace's if the brink has none. An Ehrlich–Schwoebel barrier is the descent's saddle less that of the terrace's hop. In an exchange the adatom takes the place of an atom of the edge, and pushes it out to the step's foot. Exchange on the terrace and along the foot isn't covered, though on some (100) faces it is the terrace's easier move.", "energies_eV": {"barrier for hopping on the terrace": {"RPBE": 0.114, "r²SCAN+rVV10": 0.163}, "barrier for hopping along the step's foot": {"RPBE": 0.364, "r²SCAN+rVV10": 0.403}, "barrier for descending by a hop": {"RPBE": 0.559, "r²SCAN+rVV10": 0.692}, "Ehrlich–Schwoebel barrier, by a hop": {"RPBE": 0.37, "r²SCAN+rVV10": 0.525}, "barrier for descending by exchange": {"RPBE": 0.423, "r²SCAN+rVV10": 0.145}, "Ehrlich–Schwoebel barrier, by exchange": {"RPBE": 0.233, "r²SCAN+rVV10": -0.022}, "energy at the step's foot, from the terrace": {"RPBE": -0.754, "r²SCAN+rVV10": -0.846}, "adsorption energy at the step's foot": {"RPBE": -3.598, "r²SCAN+rVV10": -4.794}}, "rates_per_second": {"about": "At 25, 100, 250 and 400 °C, for crossing one copy of that saddle from the site that its barrier counts from, by transition-state theory with no tunnelling or recrossing. Every method takes RPBE's prefactors, which treat the adatom alone, on a held slab, as a quantum harmonic oscillator. The prefactors haven't been checked against measurements, and an error of 0.1 eV in a barrier changes a rate 49-fold at 25 °C and 5.6-fold at 400 °C.", "hopping on the terrace": {"prefactor": "1.7e12, 1.7e12, 1.7e12, 1.7e12 (from vibrations of 1.9, 2.0 and 4.7 THz at the site, and 2.3 and 4.7 THz across the saddle)", "RPBE": "2.0e10, 4.8e10, 1.3e11, 2.3e11", "r²SCAN+rVV10": "2.9e9, 1.1e10, 4.5e10, 1.0e11"}, "hopping along the step's foot": {"prefactor": "2.8e12, 2.7e12, 2.7e12, 2.7e12 (from vibrations of 2.4, 3.1 and 4.2 THz at the site, and 2.7 and 4.4 THz across the saddle)", "RPBE": "1.9e6, 3.3e7, 8.5e8, 5.1e9", "r²SCAN+rVV10": "4.2e5, 9.9e6, 3.6e8, 2.6e9"}, "descending by a hop": {"prefactor": "1.9e12, 1.9e12, 1.9e12, 1.9e12 (from vibrations of 2.0, 2.2 and 4.7 THz at the site, and 2.5 and 4.6 THz across the saddle)", "RPBE": "6.6e2, 5.2e4, 7.7e6, 1.2e8", "r²SCAN+rVV10": "3.7e0, 8.4e2, 4.0e5, 1.2e7"}, "descending by exchange": {"prefactor": "1.7e12, 1.7e12, 1.7e12, 1.7e12 (assumed to be that for hopping on the terrace, so these rates may be tenfold off or more)", "note": "The barrier is under 3 kT from 400 °C in r²SCAN+rVV10. The motion is then no longer by separate hops, and the rate is only a scale.", "RPBE": "1.2e5, 3.2e6, 1.4e8, 1.1e9", "r²SCAN+rVV10": "5.9e9, 1.8e10, 6.7e10, 1.4e11"}}, "sites_and_saddles_in_RPBE": {"terrace site": {"nearest_neighbours_A": "2 Co at 2.48, 1 Co at 2.50", "distance_beyond_the_edge's_row_A": -2.79, "height_over_the_edge's_row_A": 2.05, "most_displaced_atom_of_the_slab": "Co, by 0.06 Å", "adatom's_Bader_charge_e": -0.25, "adatom's_Hirshfeld_moment_muB_along_the_top_layer's": 0.34, "change_in_the_work_function_eV": -0.18, "atoms_around_the_adatom_A": "Pd 0.00 0.00 0.00; Co 1.30 1.12 -1.79; Co -1.30 1.12 -1.79; Co 0.00 -1.07 -2.26; Co 0.00 3.18 -1.34; Co 2.51 -1.02 -2.26; Co -2.52 -1.02 -2.26; Co 0.00 0.83 -3.87"}, "saddle on the terrace": {"energy_over_the_terrace_site_eV": 0.114, "nearest_neighbours_A": "2 Co at 2.45, 1 Co at 2.70", "distance_beyond_the_edge's_row_A": -3.31, "height_over_the_edge's_row_A": 2.08, "most_displaced_atom_of_the_slab": "Co, by 0.09 Å", "adatom's_Bader_charge_e": -0.24, "adatom's_Hirshfeld_moment_muB_along_the_top_layer's": 0.31, "change_in_the_work_function_eV": -0.17, "adatom's_rough_share_of_the_motion_along_the_path": 0.91, "atoms_around_the_adatom_A": "Pd 0.00 0.00 0.00; Co 0.44 1.68 -1.72; Co -0.89 -0.56 -2.21; Co 1.62 -0.50 -2.10; Co -2.08 1.57 -1.66; Co 2.93 1.60 -1.71; Co 0.39 -2.64 -2.66; Co -0.85 3.73 -1.27; Co -3.39 -0.51 -2.19; Co -0.86 1.34 -3.79"}, "site at the brink": {"energy_over_the_terrace_site_eV": -0.076, "nearest_neighbours_A": "3 Co at 2.48", "distance_beyond_the_edge's_row_A": -0.67, "height_over_the_edge's_row_A": 2.01, "most_displaced_atom_of_the_slab": "Co, by 0.08 Å", "adatom's_Bader_charge_e": -0.3, "adatom's_Hirshfeld_moment_muB_along_the_top_layer's": 0.33, "change_in_the_work_function_eV": -0.12, "atoms_around_the_adatom_A": "Pd 0.00 0.00 0.00; Co 0.00 -1.04 -2.25; Co -1.31 1.15 -1.77; Co 1.31 1.15 -1.77; Co -2.51 -0.97 -2.23; Co 2.51 -0.97 -2.23; Co 0.00 0.89 -3.82"}, "saddle of the descent by a hop": {"energy_over_the_terrace_site_eV": 0.483, "nearest_neighbours_A": "2 Co at 2.41", "distance_beyond_the_edge's_row_A": 1.04, "height_over_the_edge's_row_A": 1.76, "most_displaced_atom_of_the_slab": "Co, by 0.06 Å", "adatom's_Bader_charge_e": -0.23, "adatom's_Hirshfeld_moment_muB_along_the_top_layer's": 0.32, "change_in_the_work_function_eV": -0.09, "adatom's_rough_share_of_the_motion_along_the_path": 0.96, "atoms_around_the_adatom_A": "Pd 0.00 0.00 0.00; Co 1.30 -0.62 -1.93; Co -1.31 -0.62 -1.93; Co 0.00 -2.69 -2.37; Co 1.26 1.30 -3.44; Co -1.27 1.30 -3.43; Co 0.00 -0.83 -3.98"}, "saddle of the descent by exchange": {"energy_over_the_terrace_site_eV": 0.347, "nearest_neighbours_A": "1 Co at 2.44, 1 Co at 2.52, 1 Co at 2.59, 1 Co at 2.68", "distance_beyond_the_edge's_row_A": -0.49, "height_over_the_edge's_row_A": 1.53, "most_displaced_atom_of_the_slab": "Co, by 1.33 Å, with its neighbours 1 Co at 2.21, 1 Co at 2.32, 1 Pd at 2.44, 1 Co at 2.54, 1 Co at 2.58 Å", "adatom's_Bader_charge_e": -0.38, "adatom's_Hirshfeld_moment_muB_along_the_top_layer's": 0.32, "change_in_the_work_function_eV": -0.07, "adatom's_rough_share_of_the_motion_along_the_path": 0.28, "atoms_around_the_adatom_A": "Pd 0.00 0.00 0.00; Co -0.84 1.95 -1.21; Co 1.10 -1.35 -1.83; Co -1.42 -1.26 -1.77; Co 2.21 0.77 -1.31; Co -2.83 0.75 -1.32; Co 1.06 0.61 -3.38; Co -1.41 0.62 -3.35; Co -0.17 -3.39 -2.31; Co -0.06 2.81 -3.08; Co -0.17 -1.51 -3.90"}, "site at the step's foot": {"energy_over_the_terrace_site_eV": -0.754, "nearest_neighbours_A": "4 Co at 2.58, 1 Co at 2.61", "distance_beyond_the_edge's_row_A": 2.25, "height_over_the_edge's_row_A": 0.2, "most_displaced_atom_of_the_slab": "Co, by 0.03 Å", "adatom's_Bader_charge_e": -0.31, "adatom's_Hirshfeld_moment_muB_along_the_top_layer's": 0.34, "change_in_the_work_function_eV": -0.06, "atoms_around_the_adatom_A": "Pd 0.00 0.00 0.00; Co 1.29 -0.24 -2.22; Co -1.29 -0.24 -2.22; Co -1.28 -2.13 -0.69; Co 1.28 -2.13 -0.69; Co 0.00 1.89 -1.79; Co 2.51 1.88 -1.79; Co -2.52 1.88 -1.79; Co 0.00 -2.38 -2.75; Co 0.00 0.91 -4.04"}, "saddle along the step's foot": {"energy_over_the_terrace_site_eV": -0.39, "nearest_neighbours_A": "1 Co at 2.46, 1 Co at 2.55, 2 Co at 2.66", "distance_beyond_the_edge's_row_A": 2.6, "height_over_the_edge's_row_A": 0.16, "most_displaced_atom_of_the_slab": "Co, by 0.14 Å", "adatom's_Bader_charge_e": -0.27, "adatom's_Hirshfeld_moment_muB_along_the_top_layer's": 0.26, "change_in_the_work_function_eV": -0.06, "adatom's_rough_share_of_the_motion_along_the_path": 0.94, "atoms_around_the_adatom_A": "Pd 0.00 0.00 0.00; Co 0.00 -0.59 -2.39; Co 0.00 -2.43 -0.76; Co -1.25 1.52 -1.79; Co 1.26 1.52 -1.79; Co -2.50 -0.58 -2.22; Co 2.51 -0.58 -2.22; Co -2.51 -2.49 -0.73; Co 2.51 -2.49 -0.73; Co 0.00 3.64 -1.35; Co -1.26 -2.72 -2.80; Co 1.26 -2.72 -2.80"}}, "clean_surface": {"work_function_eV": {"RPBE": 4.43, "r²SCAN+rVV10": 4.72}, "largest_Hirshfeld_moment_of_an_atom_muB": {"RPBE": 1.9, "r²SCAN+rVV10": 2.0}}, "free_atom": {"moment_muB": {"RPBE": 0.0, "r²SCAN+rVV10": 0.0}}, "run_times": ["r²SCAN+rVV10 relaxation of a bulk metal in the DFT code (2 atoms): 14 s on 8 vCPUs (AMD EPYC).", "r²SCAN+rVV10 relaxation of a clean slab (108 atoms): 966 s on 16 vCPUs (AMD EPYC).", "RPBE relaxation of a bulk metal in the DFT code (2 atoms): 13 s on 8 vCPUs (AMD EPYC).", "RPBE relaxation of a clean slab, 2 runs (108 atoms): 85 to 356 s each on 16 vCPUs (AMD EPYC).", "search for sites and paths on the learned potential PET-OMat-S v1.0.0 (109 atoms): 1,070 s on 8 vCPUs (AMD EPYC).", "RPBE single points that steer the search in the DFT code, 10 runs (109 atoms): 275 to 779 s each on 16 vCPUs (AMD EPYC, AMD EPYC 9755, Intel Xeon).", "search for sites and paths on the learned potential PET-MAD-S v1.6.0, corrected to the DFT points so far, 7 runs (109 atoms): 308 to 716 s each on 8 vCPUs (AMD EPYC, Intel Xeon).", "RPBE points that settle a minimum, and its search for lower states, in the DFT code, 3 runs (109 atoms): 608 to 1,071 s each on 16 vCPUs (Intel Xeon).", "RPBE points that settle a saddle, and its search for lower states, in the DFT code, 4 runs (109 atoms): 754 to 1,501 s each on 16 vCPUs (AMD EPYC, Intel Xeon).", "RPBE single point of a clean slab, with the search for lower states, in the DFT code (108 atoms): 339 s on 16 vCPUs (AMD EPYC).", "RPBE states of a free atom in the DFT code (1 atoms): 18 s on 8 vCPUs (AMD EPYC).", "RPBE single points for the adatom's vibrations in the DFT code, 6 runs (109 atoms): 523 to 1,156 s each on 16 vCPUs (AMD EPYC, AMD EPYC 9755, Intel Xeon).", "r²SCAN+rVV10 single point of a clean slab, with the search for lower states, in the DFT code (108 atoms): 1,022 s on 16 vCPUs (AMD EPYC).", "r²SCAN+rVV10 states of a free atom in the DFT code (1 atoms): 108 s on 8 vCPUs (AMD EPYC).", "r²SCAN+rVV10 points that settle a minimum, and its search for lower states, in the DFT code, 3 runs (109 atoms): 742 to 1,139 s each on 32 vCPUs (AMD EPYC, Intel Xeon).", "r²SCAN+rVV10 points that settle a saddle, and its search for lower states, in the DFT code, 4 runs (109 atoms): 898 to 2,314 s each on 32 vCPUs (AMD EPYC, Intel Xeon).", "r²SCAN+rVV10 single points that steer the search in the DFT code, 2 runs (109 atoms): 20 to 36 s each on one H100.", "r²SCAN+rVV10 points that settle a minimum, and its search for lower states, in the DFT code (109 atoms): 71 s on one H100."]}